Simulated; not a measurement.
{"formula": "Fe2NbGe", "space_group": "Fm-3m", "property": "altermagnetism and spin splitting", "method": {"name": "r²SCAN", "program": "dft", "known_error": "Its classing of a given order agreed with a second analysis for all 137 antiferromagnets in our tests, so it is as sure as the calculated order and structure."}, "notes": ["The remaining notes are on the crystal's structure and ground state.", "r²SCAN puts the magnetic metals Cr, Fe and Co too low in energy beside many of their compounds, so one that has been made can seem unstable, most of all where that element is among its competing phases.", "r²SCAN can give a metal moments that are too large, or that the real one lacks, and can choose the wrong order."], "caution": "The crystal's structure or ground state is in some doubt; see the notes after the results.", "structure": {"cell": {"a": 5.954}, "sites": [["Fe", "8c", 0.25, 0.25, 0.25], ["Nb", "4a", 0, 0, 0], ["Ge", "4b", 0.5, 0.5, 0.5]], "relaxed_in": "r²SCAN", "starting_structure": "a calculated one from the Alexandria database"}, "values": {"is_altermagnet": false, "largest_spin_moment_within_a_sphere_μB": 1.8}, "ground_state": {"method": "r²SCAN", "program": "dft", "energy_above_hull_meV_per_atom": 177, "magnetic_order": "antiferromagnetic"}, "notes_on_the_results": {"notes": ["In the calculated order, spins are opposed in 1/3 of the Fe–Fe pairs at 2.98 Å and in 2/3 at 4.21 Å. The real crystal's pattern can be another.", "It isn't an altermagnet, since a translation takes one spin's atoms to the other's, which makes the two spins' bands the same at every k-point. None of the orders that were searched is one.", "The remaining notes are on the crystal's structure and ground state.", "In its magnetic order, a distortion strains the crystal by up to 2.6%, which is averaged out in the structure that is given."]}}